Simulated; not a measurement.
{"formula": "SrCa2SnN", "space_group": "P4/mmm", "property": "relaxed structure and formation energy", "method": {"name": "r²SCAN+rVV10", "program": "dft"}, "notes": ["A learned potential took the relaxation's first steps, and DFT finished it. No distortion of lower symmetry was looked for, except any that an order of spins or orbitals brings, so the crystal may be unstable against one.", "The values with spin–orbit coupling rest on a further run, with no atom moved and the spins started along c. All the others leave it out.", "The hull is built from a list of measured and predicted phases of these elements, in the same method. Most of those were relaxed by a learned potential and then loosely by DFT, which in a few left the potential's cell as it was.", "The states at the Fermi level are averaged over about 0.1 eV.", "The formation energy is relative to fcc Sr (ferromagnetic in r²SCAN+rVV10, unlike the real metal; the moments lower that metal by about 8 meV per Sr atom), fcc Ca, grey Sn and N₂ molecules.", "Our list of phases has no other structure of this formula, so none was compared."], "caution": "Some of these results are doubtful; see the notes after them.", "structure": {"cell": {"a": 4.879, "c": 5.219}, "sites": [["Sr", "1a", 0, 0, 0], ["Ca", "2e", 0, 0.5, 0.5], ["Sn", "1c", 0.5, 0.5, 0], ["N", "1b", 0, 0, 0.5]], "relaxed_in": "r²SCAN+rVV10", "before_relaxation": {"source": "a calculated one from the Alexandria database", "space_group": "P4/mmm", "cell": {"a": 4.923, "c": 5.273}, "sites": [["Sr", "1a", 0, 0, 0], ["Ca", "2e", 0, 0.5, 0.5], ["Sn", "1c", 0.5, 0.5, 0], ["N", "1b", 0, 0, 0.5]]}}, "values": {"formation_energy_eV_per_atom": -0.915, "energy_above_hull_meV_per_atom": 27, "cohesive_energy_eV_per_atom": 3.84, "band_gap_eV": 0.0, "states_at_fermi_level_per_eV_per_atom": 0.6, "unenhanced_sommerfeld_coefficient_mJ_per_K2_per_mol_of_atoms": 1.42, "density_g_per_cm3": 4.02, "volume_Å3_per_atom": 24.85, "magnetic_order": "ferromagnetic", "kind_of_order_is_decided_in_this_method": false, "net_moment_μB_per_formula_unit": 0.19, "formation_energy_with_spin_orbit_eV_per_atom": -0.918, "band_gap_with_spin_orbit_eV": 0.0, "dimensions_of_bonding": 3, "is_polar": false, "nearest_neighbours_Å": {"Ca–N": 2.44, "Sr–N": 2.61, "Sr–Sn": 3.45}, "neighbours": {"Sr": "2 N at 2.61 Å (180° apart) and 4 Sn at 3.45 Å", "Ca": "2 N at 2.44 Å (180° apart), 4 Ca at 3.45 Å, 4 Sr at 3.57 Å and 4 Sn at 3.57 Å", "Sn": "4 Sr at 3.45 Å and 8 Ca at 3.57 Å [cuboctahedron]", "N": "4 Ca at 2.44 Å and 2 Sr at 2.61 Å [NCa₄Sr₂ octahedron]"}, "lowest_mixture_of_other_formulas": [{"formula": "Ca7Sn3N2", "space_group": "Cmmm", "share_of_atoms": 0.514, "formation_energy_eV_per_atom": -0.99, "structure_is_from": "Alexandria"}, {"formula": "Sr9Sn3N2", "space_group": "P-3m1", "share_of_atoms": 0.233, "formation_energy_eV_per_atom": -0.829, "structure_is_from": "Alexandria"}, {"formula": "Ca3N2", "space_group": "Ia-3", "share_of_atoms": 0.167, "formation_energy_eV_per_atom": -0.999, "structure_is_from": "the Materials Project"}, {"formula": "Sr7Sn3N2", "space_group": "Pmna", "share_of_atoms": 0.086, "formation_energy_eV_per_atom": -0.853, "structure_is_from": "OQMD"}], "energy_above_that_mixture_meV_per_atom": 27}, "notes_on_the_results": {"notes": ["The magnetic order is undecided, since the lowest states are too close to rank with confidence. DFT often gives a metal weak moments that the real one lacks, so this one's may not be real.", "Its states at the Fermi level have no value with spin–orbit coupling, since the ground state and the further runs with it and without it don't all have the same net moment, which may or may not be the coupling's doing."], "on_the_method": {"known_error": "On compounds with a large volume per atom in our tests, it missed measured formation enthalpies by 0.06 eV per atom and volumes by 1.7% on average. Its competing phases and elements may have used any of our builds. Put on one zero, their energies agreed within 0.13 meV per atom in nine of ten, but about one magnetic run in fifty ended in another state."}}, "run_times": {"relaxation_and_ground_state": ["The learned potential PET-MAD, first guess at the structure, which DFT may not use (5 atoms): 15 s on 4 vCPUs (AMD EPYC).", "r²SCAN+rVV10 single point, 11 runs: from 7 s (5 atoms, 250 k-points, light settings) to 23 s (5 atoms, 686 k-points, spin-polarised) on 4 vCPUs (AMD EPYC), summing to 2.4 min.", "r²SCAN+rVV10 relaxation (5 atoms, 288 k-points, spin-polarised, 5 steps): 10 s on 16 vCPUs (AMD EPYC).", "r²SCAN+rVV10 single point with band energies (5 atoms, 686 k-points, bands at 165 k-points, spin-polarised): 14 s on 16 vCPUs (AMD EPYC).", "r²SCAN+rVV10 single point with density of states (5 atoms, 216 k-points, 1,728-point k-mesh for the density of states, spin-polarised): 14 s on 16 vCPUs (AMD EPYC).", "r²SCAN+rVV10+SOC single point with density of states (5 atoms, 216 k-points, 1,728-point k-mesh for the density of states): 21 s on 16 vCPUs (AMD EPYC).", "Together these used 26 vCPU-minutes."]}}